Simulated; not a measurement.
{"formula": "VP3O9", "space_group": "Cc", "property": "surface energy and band edges", "of": {"face": "(2 0 -1)", "terminations": ["O, with O at 0.55 Å, PO at 0.97 Å, half a plane of O at 1.25 Å and PO2 at 2.34 Å beneath it as cut", "half a plane of O, with PO at 1.49 Å, V at 1.80 Å, O at 1.94 Å, PO2 at 2.11 Å, 2 O at 3.24 Å and PO at 3.48 Å beneath it as cut"]}, "method": {"name": "r²SCAN+U (U = 1 eV on V) on a slab", "program": "dft"}, "notes": ["The cut isn't flat, but goes round some atoms.", "The cut breaks 6.1 V–O (2.00 to 2.03 Å) and 2.0 P–O (1.59 Å) bonds per nm², for the two new faces together.", "The slab's two sides differ, so its energy and stress are their means, and any pair of numbers is in the order of the terminations.", "With a U, the d or f electrons at a face may have several states, and no other was sought.", "The slab is bare and stoichiometric. A learned potential (PET-OMat) chose its cut.", "The remaining notes are on the crystal's structure and ground state.", "A crystal with this formula and space group has been made, but this one began from another, predicted structure, and needn't have the same arrangement of atoms.", "In our tests on oxides, the gap in r²SCAN with a U missed measured ones by 0.5 eV on average, and was about as often too wide as too narrow.", "r²SCAN+U can choose the wrong magnetic order, or give one to a crystal that really has none."], "caution": "Some of these results are doubtful; see the notes after them.", "values": {"mean_surface_energy_J_per_m2": null, "ionisation_energy_eV": null, "electron_affinity_eV": null}, "structure": {"cell": {"a": 13.231, "b": 6.462, "c": 9.469, "beta": 126.93}, "sites": [["V", "4a", 0, 0.238, 0], ["P", "4a", 0.1379, 0.102, 0.824], ["P", "4a", 0.2428, 0.4446, 0.7348], ["P", "4a", 0.3607, 0.0849, 0.6757], ["O", "4a", 0.0298, 0.1172, 0.8333], ["O", "4a", 0.1221, 0.0411, 0.1887], ["O", "4a", 0.1528, 0.4101, 0.0911], ["O", "4a", 0.1664, 0.3259, 0.7893], ["O", "4a", 0.2665, 0.0565, 0.0107], ["O", "4a", 0.2736, 0.2766, 0.6431], ["O", "4a", 0.3594, 0.4699, 0.399], ["O", "4a", 0.3957, 0.029, 0.3367], ["O", "4a", 0.4645, 0.1536, 0.6678]], "relaxed_in": "r²SCAN+U (U = 1 eV on V)", "starting_structure": "a calculated one from the Open Quantum Materials Database", "slab": {"atoms": 78, "thickness_A": 19.7, "surface_cell": {"a": 6.46, "b": 8.28, "gamma": 113.0}}}, "ground_state": {"method": "r²SCAN+U", "program": "dft", "energy_above_hull_meV_per_atom": 7, "magnetic_order": "ferromagnetic", "kind_of_order_is_decided_in_this_method": false}, "notes_on_the_results": {"notes": ["As cut, the slab has an electric field inside, from a polar cut or from charge that passes between its sides, and it wasn't relaxed. Another termination of this face needn't have one. Such a field tilts a slab's levels, and makes its energy depend on its thickness. So its figures are unreliable, and none is given as a value.", "The remaining notes are on the crystal's structure and ground state.", "The crystal lies 7 meV per atom above another structure of this formula, a measured one (COD 1530419) in space group Cc too but with its atoms arranged differently.", "The magnetic order is undecided, since the lowest states are too close to rank with confidence.", "The gap depends on the order: in r²SCAN+U and on the same k-points, another state, with opposed spins and no net moment, has a gap that is 0.08 eV wider."], "on_the_method": {"known_error": "None applies, since it gives no value."}}, "run_times": {"this_property": ["The learned potential PET-OMat, first guess at the structure, which DFT may not use (26 atoms): 19 s on 4 vCPUs (AMD EPYC).", "The learned potential PET-OMat, screening and relaxations of candidate slabs, 5 runs: from 1.9 min (at most 96 atoms, 1 face) to 13 min (at most 96 atoms, 11 faces) on 16 vCPUs (AMD EPYC), summing to 30 min.", "r²SCAN+U single point, 20 runs (spin-polarised): from 13 s (26 atoms, 45 k-points) to 20 min (130 atoms, 54 k-points, cell with vacuum) on 16 vCPUs, summing to 94 min.", "r²SCAN+U relaxation in a fixed cell, 10 runs (spin-polarised): from 32 s (26 atoms, 45 k-points, 6 steps) to 6.7 min (78 atoms, 25 k-points, cell with vacuum, 8 steps) on 16 vCPUs (AMD EPYC), summing to 24 min.", "r²SCAN+U single point with band energies, 2 runs (spin-polarised): 18 s (26 atoms, 30 k-points, bands at 1 k-point) and 6.4 min (78 atoms, 56 k-points, bands at 20 k-points, cell with vacuum) on 16 vCPUs.", "HSE06 single point with band energies (26 atoms, 30 k-points, bands at 6 k-points, spin-polarised): 92 s on 16 vCPUs (AMD EPYC).", "Together these used 42 vCPU-hours.", "These runs were for 5 cuts of its faces together."]}}